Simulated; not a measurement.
{"formula": "La2PtSi3", "space_group": "Fmmm", "property": "Bader charges", "method": {"name": "r²SCAN, with Bader's analysis of the density", "program": "our DFT code", "known_error": "In our tests on over 100 crystals, our DFT code's and VASP's mean charges of an element differed by 0.01 e in the median, and by about 0.3 e at most, in perchlorates, where our DFT code's match a calculation with all the electrons."}, "notes": ["Sites are numbered by element in the order of the structure's list, and are given only where an element's atoms differ by 0.05 e or more.", "A Bader charge is not an oxidation state: in a salt it's usually smaller, and in an alloy it also counts how the atoms share the space.", "Our own script averages the atoms' charges, and gives any maximum of the density on a bond between two like atoms of a non-metal or metalloid to those atoms.", "Electrons between the atoms, as in an electride, count as an atom's unless the density has a maximum there.", "The values leave out spin–orbit coupling."], "values": {"mean_charges_e": {"La": 1.55, "Pt": -1.79, "Si": -0.44}, "charges_of_unlike_sites_e": {"La1": 1.6, "La2": 1.5}, "mean_basin_volumes_Å3": {"La": 22.0, "Pt": 27.4, "Si": 20.3}}, "structure": {"cell": {"a": 8.283, "b": 8.917, "c": 14.325}, "sites": [["La", "8f", 0.25, 0.25, 0.25], ["La", "8h", 0, 0.2468, 0], ["Pt", "8i", 0, 0, 0.333], ["Si", "8i", 0, 0, 0.166], ["Si", "16n", 0.2496, 0, 0.0831]], "relaxed_in": "r²SCAN", "starting_structure": "a calculated one from the Alexandria database"}, "ground_state": {"method": "r²SCAN", "program": "our DFT code", "energy_above_hull_meV_per_atom": 0, "magnetic_order": "none"}, "run_times": {"this_property": ["Our DFT code, r²SCAN single point with Bader charges (12 atoms, 360 k-points): 12 s on 16 vCPUs (AMD EPYC)."]}}